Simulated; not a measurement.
{"formula": "K2ReCl6", "space_group": "Fm-3m", "property": "magnetocrystalline anisotropy and orbital moments", "method": {"name": "r²SCAN with spin–orbit coupling, in the projected form, by second variation", "program": "dft", "known_error": "On insulators with first-row d³ or high-spin d⁵ ions in our tests, it missed the measured anisotropy by up to 0.35 meV per magnetic atom. On eight of those in the DFT code, second variation missed by up to 0.13 meV, which was half of that crystal's measured value, and gave the wrong sign for one with a tiny anisotropy. r²SCAN has no unique form for spins that can tilt. On 60 random magnets with small cells, in the DFT code but with older PAW data and coarser k-meshes, the spin–orbit part in its multicollinear form, which we trust less, differed from the projected form's by a median of 21%, and had the other sign for 6. In the projected form, second variation came within 10% of self-consistent runs for 56 of the 58 of those that had both."}, "notes": ["With so heavy an element, second variation can be a third off a self-consistent result.", "With 4d and 5d ions we have set three insulators against measurements, whose sizes are uncertain by a factor of two or three. For SrRu₂O₆ and NaOsO₃ r²SCAN gave the measured easy axis, but a smaller size, by up to about five times, or fifteen with canting left out. For (NH₄)₂ReF₆, with rubidium standing in for its ammonium, it gave about twice the size that a powder's susceptibility suggests, and the other sign.", "The anisotropy is for 0 K, and includes the dipolar energy. We haven't tested the orbital moments against measurements.", "The remaining notes are on the crystal's structure and ground state.", "Without a U, the gap in r²SCAN+rVV10 of a compound with moments on an open d shell can be several times too narrow.", "The magnetic orders were compared without spin–orbit coupling, which is strong on Re, and can change which is lowest.", "r²SCAN+rVV10 can choose the wrong magnetic order, or give one to a crystal that really has none."], "structure": {"cell": {"a": 9.73}, "sites": [["K", "8c", 0.25, 0.25, 0.25], ["Re", "4a", 0, 0, 0], ["Cl", "24e", 0.2424, 0, 0]], "relaxed_in": "r²SCAN+rVV10", "starting_structure": "a measured one from the Crystallography Open Database"}, "values": {"anisotropy_constant_MJ_per_m3": 0.23, "anisotropy_energy_meV_per_magnetic_atom": 0.33, "easy_axis": "c", "direction_is_clear_of_the_known_error": false, "orbital_moments_μB": {"spins along c": {"Re": -0.108, "Cl": 0.01}, "spins along [110]": {"Re": -0.11, "Cl": 0.01}}}, "ground_state": {"method": "r²SCAN+rVV10", "program": "dft", "energy_above_hull_meV_per_atom": 0, "magnetic_order": "antiferromagnetic"}, "notes_on_the_results": {"notes": ["In the calculated order, spins are opposed in 2/3 of the Re–Re pairs at 6.88 Å and in none at 9.73 Å. The real crystal's pattern can be another.", "Spin–orbit coupling is added to the collinear state by second variation. In r²SCAN the spin moments within atomic spheres are Re ±1.82, Cl ±0.05 μB. Without spin–orbit coupling, and on a rough k-mesh, the gap is about 1.7 eV.", "The easy axis comes out as c. Spins at right angles to it, along [110], cost 0.326 meV per magnetic atom more, so K = 0.227 MJ/m³. Within the plane, [110] is easier than a by 0.048 meV per magnetic atom. In our tests on insulators semilocal functionals have missed by as much as this K, so which direction is easiest is in some doubt. The order has less symmetry than the crystal, and this is for the domain whose spins are reversed by the shortest step along [011] and kept by that along [110].", "In meV per magnetic atom, the energy along [110] less that along c is made of +0.333 from spin–orbit coupling in second variation and −0.007 from the dipolar fields between the atoms (without a sample's shape). Half the change in each element's spin–orbit energy is K +0.000, Re +0.253, Cl −0.002. That splits what two elements cause together equally between them, and would add up to the first part if second order were exact.", "Orbital moments are means over a site's atoms, projected on orthogonalised (Löwdin) atomic orbitals, in second variation, and positive where parallel to the atom's spin.", "The dipolar part is summed over the spin density of the run without spin–orbit coupling. It leaves out each atom's field on itself, taking an atom to be all the points that lie nearest to it.", "In its projected form, r²SCAN sees the spin density only along the direction that is being tested, so a tilt of the spins away from that direction has no exchange field.", "The finest k-mesh has 256 points, with a smearing of 0.05 eV. The directions are compared by their free energies at that smearing. The PAW data and the cutoff, of 462 eV, are the defaults of the DFT code."]}, "run_times": {"this_property": ["r²SCAN single point (18 atoms, 32 k-points, spin-polarised): 15 s on 4 vCPUs (Intel Xeon).", "NumPy and SciPy, dipolar sum over the spin density: 13 s on 4 vCPUs (Intel Xeon).", "r²SCAN single point with force-theorem magnetic anisotropy, continued from the converged state, 2 runs (18 atoms, 32 k-points, spin-polarised): 79 s and 2.7 min (256-point k-mesh for the non-self-consistent bands) on 4 vCPUs (Intel Xeon).", "Together these used 18 vCPU-minutes."]}}